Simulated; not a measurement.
{"formula": "Zr6FeSi2", "space_group": "P-62m", "property": "Bader charges", "method": {"name": "r²SCAN, with Bader's analysis of the density", "program": "our DFT code", "known_error": "In our tests on over 100 crystals, our DFT code's and VASP's mean charges of an element differed by 0.01 e in the median, and by about 0.3 e at most, in perchlorates, where our DFT code's match a calculation with all the electrons."}, "notes": ["Sites are numbered by element in the order of the structure's list, and are given only where an element's atoms differ by 0.05 e or more.", "A Bader charge is not an oxidation state: in a salt it's usually smaller, and in an alloy it also counts how the atoms share the space.", "Our own script averages the atoms' charges, and gives any maximum of the density on a bond between two like atoms of a non-metal or metalloid to those atoms.", "Electrons between the atoms, as in an electride, count as an atom's unless the density has a maximum there.", "The remaining notes are on the crystal's structure and ground state.", "r²SCAN puts the magnetic metals Cr, Fe and Co too low in energy beside many of their compounds, so one that has been made can seem unstable, most of all where that element is among its competing phases.", "r²SCAN can give a metal moments that are too large, or that the real one lacks, and can choose the wrong order."], "caution": "The crystal's structure or ground state is in some doubt; see the notes after the results.", "structure": {"cell": {"a": 7.453, "c": 3.649}, "sites": [["Zr", "3f", 0.4127, 0, 0], ["Zr", "3g", 0.7495, 0, 0.5], ["Fe", "1a", 0, 0, 0], ["Si", "2d", "1/3", "2/3", 0.5]], "relaxed_in": "r²SCAN", "starting_structure": "a calculated one from the Alexandria database"}, "values": {"mean_charges_e": {"Zr": 1.02, "Fe": -2.1, "Si": -2.01}, "charges_of_unlike_sites_e": {"Zr1": 1.11, "Zr2": 0.93}, "mean_basin_volumes_Å3": {"Zr": 17.1, "Fe": 22.2, "Si": 25.4}}, "ground_state": {"method": "r²SCAN", "program": "our DFT code", "energy_above_hull_meV_per_atom": 101, "magnetic_order": "ferromagnetic", "kind_of_order_is_decided_in_this_method": false}, "notes_on_the_results": {"notes": ["The remaining notes are on the crystal's structure and ground state.", "The magnetic order is undecided, since the lowest states are too close to rank with confidence."]}, "run_times": {"this_property": ["Our DFT code, r²SCAN single point with Bader charges (9 atoms, 672 k-points, spin-polarised): 2.4 min on 4 vCPUs (AMD EPYC)."]}}